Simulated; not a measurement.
{"formula": "Y4MgZn", "space_group": "P4/mmm", "property": "electric field gradients and quadrupole couplings", "method": {"name": "r²SCAN", "program": "dft", "known_error": "These runs use the DFT code's usual PAW data, as the ground state did."}, "notes": ["The gradients are for atoms at rest. Vzz is the tensor's principal value of largest size. A coupling is the size of eQVzz/h, for the isotope's tabulated quadrupole moment Q (Stone, IAEA, INDC(NDS)-0833, 2021). A site's number counts its element's sites in the structure's order.", "The gradients are those of the magnetic state, whose order, uneven filling of the orbitals or slight distortion can give a site a gradient or an asymmetry that the structure's symmetry forbids. Where it makes a site's atoms differ, the largest is given. An NQR line leaves out the hyperfine field of that order, which would split it.", "The remaining notes are on the crystal's structure and ground state.", "r²SCAN can give a metal moments that are too large, or that the real one lacks, and can choose the wrong order."], "caution": "Some of these results are doubtful; see the notes after them.", "structure": {"cell": {"a": 3.63, "c": 12.786}, "sites": [["Y", "2g", 0, 0, 0.3624], ["Y", "2h", 0.5, 0.5, 0.1665], ["Mg", "1a", 0, 0, 0], ["Zn", "1d", 0.5, 0.5, 0.5]], "relaxed_in": "r²SCAN", "starting_structure": "a calculated one from the Alexandria database"}, "values": {"sites": {"Y1": {"Vzz_1e21_V_per_m2": 1.28, "asymmetry": 0.0}, "Y2": {"Vzz_1e21_V_per_m2": -0.83, "asymmetry": 0.0}, "Mg": {"Vzz_1e21_V_per_m2": -0.25, "asymmetry": 0.0, "isotope": "25Mg", "quadrupole_coupling_size_MHz": 1.21, "highest_NQR_line_MHz": 0.363}, "Zn": {"Vzz_1e21_V_per_m2": -1.08, "asymmetry": 0.0, "Vzz_axis": "along c", "isotope": "67Zn", "quadrupole_coupling_size_MHz": 3.18, "highest_NQR_line_MHz": 0.954}}}, "ground_state": {"method": "r²SCAN", "program": "dft", "energy_above_hull_meV_per_atom": 29, "magnetic_order": "antiferromagnetic", "kind_of_order_is_decided_in_this_method": false}, "notes_on_the_results": {"notes": ["At Y1, Y2 and Mg, a coarser mesh of k-points may change the gradient by up to a quarter, or by 0.04 × 10²¹ V/m² where it is small.", "The remaining notes are on the crystal's structure and ground state.", "The magnetic order is undecided, since the lowest states are too close to rank with confidence."]}, "run_times": {"this_property": ["r²SCAN single point with electric field gradients (12 atoms, 676 k-points, spin-polarised): 3.8 min on 4 vCPUs (Intel Xeon).", "r²SCAN single point with electric field gradients on a coarser k-mesh as a check (12 atoms, 256 k-points, spin-polarised): 68 s on 4 vCPUs (Intel Xeon).", "Together these used 20 vCPU-minutes."]}}